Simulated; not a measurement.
{"formula": "Cs2PbCu2Cl6", "space_group": "C2/m", "property": "spin–orbit splittings at the band edges", "method": {"name": "r²SCAN with spin–orbit coupling", "program": "dft", "known_error": "In our tests on 11 semiconductors with no atom heavier than tellurium, r²SCAN's split-off energies were typically 5% under the measured ones (in Carrier and Wei, arXiv:cond-mat/0403409), while its gaps are usually too narrow, and its spin splittings have had only one test against measurement (Sakano et al., arXiv:1205.3005)."}, "notes": ["The bands, and so the gap, were made self-consistent with spin–orbit coupling, with no atom moved.", "The crystal has an inversion, which with time reversal keeps every level twofold, so no band's spins are split.", "Coordinates of k are in the reciprocal axes of the conventional cell.", "The remaining notes are on the crystal's structure and ground state.", "r²SCAN binds monovalent Cu in halides too weakly against divalent Cu and the metal, by 0.3 to 0.5 eV for each Cu atom in our tests against measurement. So it makes the real CuCl, CuBr and CuI unstable, and halides with less Cu too stable.", "r²SCAN+rVV10 puts Cu's and Ag's filled d levels too high, so such a compound's gap is typically 1 to 2 eV too narrow, and can close.", "With spin–orbit coupling a gap in r²SCAN+rVV10 is usually too narrow, so it needn't be nearer the real one than the gap without."], "structure": {"cell": {"a": 13.071, "b": 7.547, "c": 7.739, "beta": 120.67}, "sites": [["Cs", "4i", 0.2337, 0, 0.718], ["Pb", "2a", 0, 0, 0], ["Cu", "4i", 0.4474, 0, 0.306], ["Cl", "4i", 0.2535, 0, 0.1967], ["Cl", "8j", 0.0363, 0.2512, 0.3011]], "relaxed_in": "r²SCAN+rVV10", "starting_structure": "a calculated one from the Alexandria database"}, "values": {"r²SCAN_gap_without_the_coupling_eV": 2.1, "r²SCAN_gap_with_the_coupling_eV": 1.8, "valence_top_at": "near k = (0, 0.42, 0.5)", "conduction_bottom_at": "zone-boundary point k = (0, 0, 0.5)", "valence_spin_splitting_meV": 0, "valence_spin_splitting_coefficient_α_eV_Å": 0, "conduction_spin_splitting_meV": 0, "conduction_spin_splitting_coefficient_α_eV_Å": 0}, "ground_state": {"method": "r²SCAN+rVV10", "program": "dft", "energy_above_hull_meV_per_atom": 37, "magnetic_order": "none"}, "notes_on_the_results": {"notes": ["Without the coupling, neither edge is a threefold level that lies clear of the other bands, so no split-off energy is given."]}, "run_times": {"this_property": ["r²SCAN single point, 2 runs (11 atoms): 9 s (3×3×3 k-mesh) and 24 s (5×5×5 k-mesh) on 4 vCPUs (Intel Xeon).", "r²SCAN single point with band energies (11 atoms, 3×3×3 k-mesh, bands at 76 k-points): 12 s on 16 vCPUs (Intel Xeon).", "r²SCAN single point with band energies, 2 runs (11 atoms, 3×3×3 k-mesh): 21 s (bands at 26 k-points) and 27 s (bands at 32 k-points) on 4 vCPUs (Intel Xeon).", "r²SCAN+SOC single point with band energies (11 atoms, 3×3×3 k-mesh, with a search for the band edges over many further k-points): 21 s on 16 vCPUs (Intel Xeon).", "Together these used 14 vCPU-minutes."]}}